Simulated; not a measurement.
{"material": "amorphous Zr₅₄La₂₅Si₂₁ oxide", "family": "amorphous high-κ oxides", "design": {"base": "Zr", "second": "La", "second_percent": 25, "third": "Si", "third_percent": 21, "fourth": null, "fourth_percent": 0, "nitrogen": 0}, "nominal_atomic_percent": {"La": 8.7, "O": 65.22, "Si": 7.3, "Zr": 18.78}, "method": "The learned potential PET-MAD-S 1.6 cooled 6 melts of about 100 atoms (starting temperature 3400 to 4300 K) at 74 to 96 K/ps, with its pressure corrected to DFT's, to 45% of their starting temperature, and then to 300 K in a few ps. r²SCAN+rVV10 then relaxed each glass's atoms and volume at 0 K. Springs kept the hot anions from pairing. So fast a quench leaves more disorder than a real glass has, and the composition may really crystallise or unmix. VASP then calculated the cells in r²SCAN+rVV10 at one k-point, without spin. A cell counts as relaxed if no force is over 0.15 eV/Å. A learned potential proposes how the ions follow a strain or a field, and directions in which it slides are pinned. That can leave one cell's modulus a fifth too high. The moduli are Voigt's averages, an upper bound. Neighbours are counted within 1.32 times the cation's usual distance to its three nearest anions, and their means are over the cations. The mean bond length averages each kind of bond's median. The formation energy is from the elements' crystals and molecules, whose runs had their own cutoff and k-meshes, with no correction. The electrons' responses are plain r²SCAN's. The spectrum is of independent electrons on a finer mesh, with the empty bands raised by HSE06's shift. Tauc's line is fitted where α is 30,000 to 200,000 per cm, and no gap is given where it ends well below the cells' lowest transitions. The index is at 633 nm, from ε∞ in a finite field, with that spectrum's dispersion.", "check_against_measurements": {"summary": "Against measurements on dense films and bulk glasses of oxides and oxynitrides, this method's mean error, and its root-mean-square error in a change, were: density 1% low and 5% (45 cases); Young's modulus 18% low and 21% (29 cases); index 1% high and 3% (34 cases); dielectric constant κ 3% low and 37% (76 cases); Tauc gap 13% low and 23% (31 cases, and 1 with no value). Over amorphous materials of all sorts, they were 1% high and 2% for 50 bond lengths, and 1% high and 13% for 53 coordination numbers. No formation energy or thermal conductivity was compared.", "properties": {"density": {"bar": "met", "least_change_taken_as_resolved": "12%"}, "Young's modulus": {"bar": "missed, with an error in a change of 21% (23% among films), against a bar of 11% and 64% for predicting no change", "least_change_taken_as_resolved": "26%"}, "refractive index": {"bar": "missed, with an error in a change of 4.1% among films, against a bar of 3.5% and 19% for predicting no change", "least_change_taken_as_resolved": "7%"}, "dielectric constant κ": {"bar": "missed, with an error in a change of 37% (45% among films), against a bar of 15% and 90% for predicting no change", "least_change_taken_as_resolved": "57%"}, "Tauc gap": {"bar": "missed, with an error in a change of 23%, against a bar of 9% and 39% for predicting no change", "least_change_taken_as_resolved": "26%"}, "mean bond length": {"bar": "missed, with an error in a change of 2.7% among films, against a bar of 2% and 22% for predicting no change", "least_change_taken_as_resolved": "4%"}, "mean coordination number": {"bar": "missed, with an error in a change of 13% (15% among films), against a bar of 10% and 69% for predicting no change", "least_change_taken_as_resolved": "17%"}}}, "known_limit": "In the comparison with measurements, five of nine films with much La or Zr had a calculated κ of 1.6 to 1.8 times the measured one, though two of LaLuO₃ had a third too little. So a rise in κ that comes from adding either may not be real.", "density_g_per_cm3": {"mean": 5.082, "standard_error": 0.068, "cells": 6}, "youngs_modulus_gpa": {"mean": 100.167, "standard_error": 5.182, "cells": 6}, "refractive_index": {"mean": 2.025, "standard_error": 0.011, "cells": 4}, "static_dielectric_constant": {"mean": 19.409, "standard_error": 0.758, "cells": 4}, "tauc_gap_ev": {"mean": 5.304, "standard_error": 0.03, "cells": 4}, "mean_coordination": {"mean": 6.096, "standard_error": 0.081, "cells": 6}, "mean_bond_length_angstrom": {"mean": 2.179, "standard_error": 0.008, "cells": 6}, "formation_energy_ev_per_atom": {"mean": -3.553, "standard_error": 0.009, "cells": 6}, "reuss_lower_bound_on_youngs_modulus_gpa": 79.049, "neighbours": {"La": {"O": {"number": 7.692, "median_distance_angstrom": 2.529}}, "O": {"La": {"number": 1.02, "median_distance_angstrom": 2.529}, "Si": {"number": 0.449, "median_distance_angstrom": 1.63}, "Zr": {"number": 1.781, "median_distance_angstrom": 2.116}}, "Si": {"O": {"number": 4.0, "median_distance_angstrom": 1.63}}, "Zr": {"O": {"number": 6.177, "median_distance_angstrom": 2.116}}}, "spectrum": {"note": "Near and below the gap it includes the defect states that so fast a quench leaves.", "photon_energy_ev": [4.3, 4.8, 5.3, 5.8, 6.3, 6.8, 7.3, 7.8, 8.3], "epsilon_2": [0.0, 0.001, 0.051, 0.363, 1.355, 2.962, 4.132, 4.543, 4.536]}, "notes_on_the_results": {"remarks": ["HSE06's highest filled and lowest empty levels at Γ, which may be a defect's, lie 5.30, 4.82, 5.05, 4.53 eV apart in the cells. It puts the six levels on each side of the gap 1.14 eV further apart, on average, than r²SCAN does.", "Tauc's line is fitted to the cells' mean r²SCAN spectrum of independent electrons, raised by that much, where α is 30,000 to 200,000 cm⁻¹. α first reaches 10,000 cm⁻¹ at 5.40 eV and 100,000 cm⁻¹ at 6.10 eV.", "The cells' own indices are 2.021, 2.050, 2.029, 1.998, and those cells' mean density is 5.159 g/cm³."]}, "run_times": ["melt and quench on the learned potential PET-MAD-S 1.6 (with VASP's single points, to correct its pressure), 6 runs (98 to 103 atoms): 3,478 to 8,975 s each on 4 vCPUs (AMD EPYC, Intel Xeon).", "r²SCAN+rVV10 relaxation in VASP, 6 runs (98 to 103 atoms): 668 to 2,312 s each on 16 vCPUs (AMD EPYC).", "r²SCAN response to a field in VASP, 4 runs (98 to 103 atoms): 1,569 to 3,627 s each on 16 vCPUs (AMD EPYC, Intel Xeon).", "r²SCAN+rVV10 force constants in VASP, 4 runs (98 to 103 atoms): 704 to 989 s each on 16 vCPUs (AMD EPYC, Intel Xeon).", "r²SCAN+rVV10 elastic constants in VASP, 6 runs (98 to 103 atoms): 948 to 2,151 s each on 16 vCPUs (AMD EPYC, Intel Xeon).", "HSE06 levels in VASP, 4 runs (98 to 103 atoms): 318 to 690 s each on 16 vCPUs (AMD EPYC, Intel Xeon).", "r²SCAN optical spectrum in VASP, 4 runs (98 to 103 atoms): 918 to 1,466 s each on 16 vCPUs (AMD EPYC, Intel Xeon)."]}